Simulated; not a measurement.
{"formula": "Cs2KCoF6", "space_group": "Immm", "property": "orbital make-up of the electronic states", "method": {"name": "r²SCAN+U (U = 2.3 eV on Co), with Löwdin's projections of the states", "program": "our DFT code", "known_error": "In our tests on eleven compounds of Cr to Ni, VASP's U, which acts on other orbitals than our DFT code's, gave the d states 1 to 9 points more of the valence edge, in one made the lowest empty state another band's, and moved the d states' centre up by up to 0.4 eV and the anion's p down by up to 0.6 in the five where those were compared, while another choice of orbitals often changes a share by 10 to 60% of itself."}, "notes": ["Our DFT code projects the states on free atoms' orbitals, made orthogonal by Löwdin's method, and our own script averages over energy, so counts and shares are approximate.", "A shell's centre is the mean energy of the middle 80% of its filled states, over all its element's atoms, and its marks are the means around their 10% and 90% points. Its count includes its share of the bonds, so a formally empty shell has one too.", "What a shell has below the lowest energy that is counted, as in the 2s bands of N, O and F, is left out, so its count can be short.", "Energies are from the valence-band top, and states are counted down to −12 eV, or −17 for Cs 5p and K 3p. A shell may have gaps between its marks, so its centre is a mean and needn't be a level. Weight in a distant band can pull a mark far out, and the centre too.", "The U lowers the filled states of the shell that it acts on and raises the empty ones, so these figures depend on its size.", "The shares of the highest filled and the lowest empty state are means over any states that are degenerate with them. Those within 0.3 eV can differ, since a flatter band nearby can outweigh that state.", "The rest of the states lies in shells that aren't named, such as most elements' outer s, or in no orbital, as between the atoms. Most metals' empty p shells aren't projected on, so their neighbours' counts and shares take in part of that weight.", "The empty d shell of Cs isn't projected on, so the other atoms' shares take in part of that weight.", "These states are calculated without spin–orbit coupling, which would split Cs 5p.", "The remaining notes are on the crystal's structure and ground state.", "In our tests on five chlorides and bromides, the gap in r²SCAN with a U was up to 1.5 eV too narrow. We have tested no fluoride, whose gap may be several eV too narrow.", "r²SCAN+U can choose the wrong magnetic order, or give one to a crystal that really has none.", "With a U, an order of the d orbitals can distort a crystal far more than it really does."], "caution": "The crystal's structure or ground state is in some doubt; see the notes after the results.", "structure": {"cell": {"a": 6.325, "b": 6.371, "c": 9.047}, "sites": [["Cs", "4i", 0, 0, 0.2508], ["K", "2b", 0, 0.5, 0.5], ["Co", "2d", 0.5, 0, 0.5], ["F", "4j", 0.5, 0, 0.2841], ["F", "8n", 0.211, 0.2843, 0]], "relaxed_in": "r²SCAN+U (U = 2.3 eV on Co)", "starting_structure": "a calculated one from the Materials Project"}, "values": {"filled_shells": {"Cs 5p": {"electrons_per_atom": 6.0, "centre_eV": -5.19, "lower_mark_eV": -5.5, "upper_mark_eV": -4.2}, "K 3p": {"electrons_per_atom": 6.0, "centre_eV": -10.26, "lower_mark_eV": -10.3, "upper_mark_eV": -10.2}, "Co 3d": {"electrons_per_atom": 6.6, "centre_eV": -4.2, "lower_mark_eV": -6.2, "upper_mark_eV": -0.2}, "F 2p": {"electrons_per_atom": 5.7, "centre_eV": -1.75, "lower_mark_eV": -3.6, "upper_mark_eV": -0.8}}, "shares_within_0.3_eV_of_the_valence_band_top_percent": {"F 2p": 63, "Co 3d": 35, "the rest": 2}, "shares_within_0.3_eV_of_the_conduction_band_bottom_percent": {"Co 3d": 87, "F 2p": 12, "the rest": 1}, "shares_of_the_highest_filled_state_percent": {"Co 3d": 55, "F 2p": 42, "the rest": 3}, "shares_of_the_lowest_empty_state_percent": {"Co 3d": 85, "F 2p": 14, "the rest": 1}}, "ground_state": {"method": "r²SCAN+U", "program": "our DFT code", "energy_above_hull_meV_per_atom": 0, "magnetic_order": "antiferromagnetic", "kind_of_order_is_decided_in_this_method": false}, "notes_on_the_results": {"notes": ["The highest energy at which Cs 5p holds most of the states is −4.86 eV, and the next band begins 0.65 eV above that. The highest energy at which K 3p holds most of the states is −10.21 eV, and the next band begins 4.00 eV above that.", "The remaining notes are on the crystal's structure and ground state.", "The crystal's structure is within 0.1 Å of space group Fm-3m.", "The crystal's relaxation began in space group Fm-3m with 10 atoms in the primitive cell, and didn't keep that symmetry.", "The magnetic order is undecided, since the lowest states are too close to rank with confidence.", "The electrons with a U may settle in several states, and this is the lowest that a search found in this cell."]}, "run_times": {"this_property": ["Our DFT code, r²SCAN+U single point with density of states (20 atoms, 5×5×5 k-mesh, 11×11×11 k-mesh for the density of states, spin-polarised): 2.6 min on 16 vCPUs (AMD EPYC)."]}}